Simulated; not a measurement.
{"formula": "Sr3Mg7Ge4", "space_group": "C2/m", "property": "band gap", "method": {"name": "HSE06, without phonons or spin–orbit coupling", "program": "dft", "known_error": "In our tests HSE06 closed several narrow gaps, of up to 0.3 eV, and an optical one of 0.75 eV. A zero can also be false where the real crystal has a lower symmetry."}, "values": {"band_gap_eV": 0.0}, "structure": {"cell": {"a": 17.298, "b": 4.489, "c": 10.599, "beta": 124.72}, "sites": [["Sr", "2a", 0, 0, 0], ["Sr", "4i", 0.3046, 0, 0.2965], ["Mg", "2c", 0, 0, 0.5], ["Mg", "4i", 0.1655, 0, 0.4271], ["Mg", "4i", 0.3186, 0, 0.9793], ["Mg", "4i", 0.4914, 0, 0.7051], ["Ge", "4i", 0.1208, 0, 0.8385], ["Ge", "4i", 0.3427, 0, 0.732]], "relaxed_in": "r²SCAN", "starting_structure": "a calculated one from the Alexandria database"}, "ground_state": {"method": "r²SCAN", "program": "dft", "energy_above_hull_meV_per_atom": 43, "band_gap_eV": 0.0, "magnetic_order": "none"}, "run_times": {"this_property": ["HSE06 single point with band energies (14 atoms, 54 k-points, bands at 10 k-points): 3.1 min on 16 vCPUs (AMD EPYC)."]}}